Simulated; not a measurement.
{"formula": "NiPdAuZn", "space_group": "F-43m", "property": "plasma frequency and Fermi velocity", "method": {"name": "r²SCAN", "program": "The DFT code and BoltzTraP2 26.3.1", "known_error": "In our tests on 28 metals, its plasma frequencies missed the measured ones by 13% in the median and were mostly too high, most of all in the magnets Fe and FeSn, at 1.7 and 2.6 times the measured."}, "notes": ["BoltzTraP2 interpolated the bands from 512 irreducible k-points. The sums over the Fermi surface are at 300 K, without spin–orbit coupling, averaged over magnetic domains. The plasma frequency is Drude's, unscreened. All electrons are taken to have one mean free path λ, which isn't calculated. Correlations that make electrons heavier are left out.", "These are the figures of the magnetic order that is given, and can change much with that order."], "caution": "The crystal's structure or ground state is in some doubt; see the notes after the results.", "structure": {"cell": {"a": 6.067}, "sites": [["Ni", "4a", 0, 0, 0], ["Pd", "4c", 0.25, 0.25, 0.25], ["Au", "4d", 0.75, 0.75, 0.75], ["Zn", "4b", 0.5, 0.5, 0.5]], "relaxed_in": "r²SCAN", "starting_structure": "a calculated one from the Alexandria database"}, "values": {"plasma_frequency_eV": 4.89, "rms_fermi_velocity_1e5_m_per_s": 4.97, "resistivity_times_mean_free_path_1e-16_ohm_m2": 10.7}, "ground_state": {"method": "r²SCAN", "program": "dft", "energy_above_hull_meV_per_atom": 116, "magnetic_order": "antiferromagnetic", "kind_of_order_is_decided_in_this_method": false}, "notes_on_the_results": {"notes": ["On their own k-mesh, these sums have 0.52 states per eV and atom at the Fermi level.", "The remaining notes are on the crystal's structure and ground state.", "The magnetic order is undecided, since the lowest states are too close to rank with confidence. DFT often gives a metal weak moments that the real one lacks, so this one's may not be real."]}, "run_times": {"this_property": ["r²SCAN single point with band energies, 5 runs (8 atoms, 2,048 k-points, spin-polarised): from 25 s (bands at 98 k-points) to 60 s (bands at 320 k-points) on 16 vCPUs (AMD EPYC), summing to 3.6 min.", "BoltzTraP2, band interpolation and Boltzmann transport, 3 runs (8 atoms, 12 bands): from 22 s (98 irreducible k-points) to 28 s (512 irreducible k-points) on 4 vCPUs (Intel Xeon), summing to 74 s.", "Together these used 63 vCPU-minutes."]}}